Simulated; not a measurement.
{"formula": "Nb2Pd2Pt", "space_group": "Immm", "property": "relaxed structure and formation energy", "method": {"name": "r²SCAN", "program": "dft", "known_error": "On alloys and other crystals with few anions or none in our tests, it missed measured formation enthalpies by 0.05 eV per atom and volumes by 1.5% on average. Its competing phases and elements may have used any of our builds. Put on one zero, their energies agreed within 0.13 meV per atom in nine of ten, but about one magnetic run in fifty ended in another state."}, "notes": ["A learned potential took the relaxation's first steps, and DFT finished it. No distortion of lower symmetry was looked for, except any that an order of spins or orbitals brings, so the crystal may be unstable against one.", "The values with spin–orbit coupling rest on a further run, with no atom moved. All the others leave it out.", "The hull is built from a list of measured and predicted phases of these elements, in the same method. Most of those were relaxed by a learned potential and then loosely by DFT, which in a few left the potential's cell as it was.", "In our tests the cohesive energies of 22 transition metals missed by 0.4 eV per atom on average, and a compound carries its elements' errors in proportion.", "The states at the Fermi level are averaged over about 0.1 eV.", "The formation energy is relative to bcc Nb, fcc Pd (ferromagnetic in r²SCAN, unlike the real metal; the moments lower that metal by about 10 meV per Pd atom) and fcc Pt.", "Our list of phases has no other structure of this formula, so none was compared."], "structure": {"cell": {"a": 2.784, "b": 4.005, "c": 14.217}, "sites": [["Nb", "4i", 0, 0, 0.3949], ["Pd", "4i", 0, 0, 0.2007], ["Pt", "2a", 0, 0, 0]], "relaxed_in": "r²SCAN", "before_relaxation": {"source": "a calculated one from the Alexandria database", "space_group": "Immm", "cell": {"a": 2.828, "b": 4.015, "c": 14.292}, "sites": [["Nb", "4i", 0, 0, 0.3954], ["Pd", "4i", 0, 0, 0.2001], ["Pt", "2a", 0, 0, 0]]}}, "values": {"formation_energy_eV_per_atom": -0.516, "energy_above_hull_meV_per_atom": 30, "cohesive_energy_eV_per_atom": 5.86, "band_gap_eV": 0.0, "states_at_fermi_level_per_eV_per_atom": 0.66, "unenhanced_sommerfeld_coefficient_mJ_per_K2_per_mol_of_atoms": 1.55, "density_g_per_cm3": 12.44, "volume_Å3_per_atom": 15.85, "magnetic_order": "none", "formation_energy_with_spin_orbit_eV_per_atom": -0.514, "band_gap_with_spin_orbit_eV": 0.0, "states_at_fermi_level_with_spin_orbit_per_eV_per_atom": 0.65, "dimensions_of_bonding": 3, "is_polar": false, "nearest_neighbours_Å": {"Nb–Pd": 2.76, "Pt–Pt": 2.78}, "neighbours": {"Nb": "5 Pd (1 at 2.76 and 4 at 2.79 Å), 3 Nb (2 at 2.78 and 1 at 2.99 Å) and 4 Pt at 2.86 Å [cuboctahedron]", "Pd": "5 Nb (1 at 2.76 and 4 at 2.79 Å), 6 Pd (2 at 2.78 and 4 at 2.81 Å) and 1 Pt at 2.85 Å [cuboctahedron]", "Pt": "2 Pt at 2.78 Å, 2 Pd at 2.85 Å and 8 Nb at 2.86 Å [cuboctahedron]"}, "lowest_mixture_of_other_formulas": [{"formula": "NbPd2", "space_group": "Immm", "share_of_atoms": 0.6, "formation_energy_eV_per_atom": -0.436, "structure_is_from": "the Materials Project"}, {"formula": "NbPt", "space_group": "P4/mmm", "share_of_atoms": 0.4, "formation_energy_eV_per_atom": -0.71, "structure_is_by_analogy": true}], "energy_above_that_mixture_meV_per_atom": 30}, "notes_on_the_results": {"notes": ["No lower state came from starting with parallel or opposed spins."]}, "run_times": {"relaxation_and_ground_state": ["The learned potential PET-MAD, first guess at the structure, which DFT may not use (5 atoms): 15 s on 4 vCPUs (Intel Xeon).", "r²SCAN single point, 8 runs (5 atoms): from 8 s (400 k-points, light settings) to 18 s (1,200 k-points) on 4 vCPUs (AMD EPYC), summing to 92 s.", "r²SCAN single point, 4 runs (10 atoms, spin-polarised, light settings): from 11 s to 14 s (both of those: 240 k-points) on 16 vCPUs (AMD EPYC), summing to 50 s.", "r²SCAN relaxation (5 atoms, 480 k-points, 5 steps): 17 s on 4 vCPUs (AMD EPYC).", "r²SCAN relaxation (5 atoms, 1,200 k-points, 5 steps): 11 s on 16 vCPUs (AMD EPYC).", "r²SCAN single point with band energies (5 atoms, 560 k-points, bands at 420 k-points): 26 s on 4 vCPUs (AMD EPYC).", "r²SCAN single point with density of states (5 atoms, 288 k-points, 2,304-point k-mesh for the density of states): 16 s on 4 vCPUs (AMD EPYC).", "r²SCAN+SOC single point with density of states (5 atoms, 288 k-points, 2,304-point k-mesh for the density of states): 15 s on 16 vCPUs (AMD EPYC).", "Together these used 31 vCPU-minutes."]}}